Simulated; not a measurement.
{"formula": "Ca2Cu2ThS5", "space_group": "C2/m", "property": "electric field gradients and quadrupole couplings", "method": {"name": "r²SCAN", "program": "dft", "known_error": "In our tests on 74 crystals, 83 quadrupole couplings of various elements lay typically 10% from the measured ones, and within 25% four times in five, though small ones can be far off."}, "notes": ["The gradients are for atoms at rest. Vzz is the tensor's principal value of largest size. A coupling is the size of eQVzz/h, for the isotope's tabulated quadrupole moment Q (Stone, IAEA, INDC(NDS)-0833, 2021). A site's number counts its element's sites in the structure's order.", "Spin–orbit coupling is left out, which can move the gradients at and beside Th. In our tests it moved some heavy elements' by next to nothing, and Bi's in Bi₂Se₃ by over half.", "We haven't compared a gradient at Th with measurement, so the known error doesn't cover it.", "The remaining notes are on the crystal's structure and ground state.", "r²SCAN puts Cu's and Ag's filled d levels too high, so such a compound's gap is typically 0.6 to 1.1 eV too narrow, and can close."], "structure": {"cell": {"a": 12.487, "b": 3.913, "c": 9.412, "beta": 111.92}, "sites": [["Ca", "4i", 0.1589, 0, 0.6692], ["Cu", "4i", 0.4351, 0, 0.7008], ["Th", "2a", 0, 0, 0], ["S", "2d", 0, 0.5, 0.5], ["S", "4i", 0.1669, 0, 0.3003], ["S", "4i", 0.3852, 0, 0.0995]], "relaxed_in": "r²SCAN", "starting_structure": "a guess, made by putting other elements into a structure that a learned potential had relaxed, and scaling its cell"}, "values": {"sites": {"Ca": {"Vzz_1e21_V_per_m2": 2.97, "asymmetry": 0.42, "isotope": "43Ca", "quadrupole_coupling_size_MHz": 2.93, "highest_NQR_line_MHz": 0.616}, "Cu": {"Vzz_1e21_V_per_m2": 1.1, "asymmetry": 0.0, "Vzz_axis": "at 66° to its shortest bond (to S)", "isotope": "63Cu", "quadrupole_coupling_size_MHz": 5.85, "highest_NQR_line_MHz": 2.92}, "Th": {"Vzz_1e21_V_per_m2": 10.4, "asymmetry": 0.59, "isotope": "229Th", "quadrupole_coupling_size_MHz": 783, "highest_NQR_line_MHz": 222}, "S1": {"Vzz_1e21_V_per_m2": 5.97, "asymmetry": 0.14, "isotope": "33S", "quadrupole_coupling_size_MHz": 10.0, "highest_NQR_line_MHz": 5.02}, "S2": {"Vzz_1e21_V_per_m2": 5.16, "asymmetry": 0.76, "isotope": "33S", "quadrupole_coupling_size_MHz": 8.67, "highest_NQR_line_MHz": 4.73}, "S3": {"Vzz_1e21_V_per_m2": 4.19, "asymmetry": 0.29, "isotope": "33S", "quadrupole_coupling_size_MHz": 7.04, "highest_NQR_line_MHz": 3.57}}}, "ground_state": {"method": "r²SCAN", "program": "dft", "energy_above_hull_meV_per_atom": 58, "magnetic_order": "none"}, "notes_on_the_results": {"notes": ["By Löwdin's projections, Cu's d orbitals hold 9.76 electrons, and dxy + dx²−y² − (dxz + dyz)/2 − dz² is +0.02, with z along the axis of Vzz. These counts move charge from anions to cations, so they compare only between sites with like neighbours, and to about 0.03 electron. A positive imbalance makes Vzz more positive, but uneven p orbitals, which aren't counted, often outweigh it."]}, "run_times": {"this_property": ["r²SCAN single point with electric field gradients (10 atoms, 225 k-points): 34 s on 4 vCPUs (Intel Xeon).", "r²SCAN single point (10 atoms, 225 k-points): 32 s on 4 vCPUs (Intel Xeon).", "Together these used 4.4 vCPU-minutes."]}}